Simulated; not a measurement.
{"formula": "YPd8Zn2", "space_group": "C2/m", "property": "relaxed structure and formation energy", "method": {"name": "r²SCAN", "program": "dft", "known_error": "On alloys and other crystals with few anions or none in our tests, it missed measured formation enthalpies by 0.05 eV per atom and volumes by 1.5% on average. Its competing phases and elements may have used any of our builds. Put on one zero, their energies agreed within 0.13 meV per atom in nine of ten, but about one magnetic run in fifty ended in another state."}, "notes": ["A learned potential took the relaxation's first steps, and DFT finished it. No distortion of lower symmetry was looked for, except any that an order of spins or orbitals brings, so the crystal may be unstable against one.", "The hull is built from a list of measured and predicted phases of these elements, in the same method. Most of those were relaxed by a learned potential and then loosely by DFT, which in a few left the potential's cell as it was.", "In our tests the cohesive energies of 22 transition metals missed by 0.4 eV per atom on average, and a compound carries its elements' errors in proportion.", "The states at the Fermi level are averaged over about 0.1 eV.", "A label such as Pd1 counts that element's sites, in the structure's order.", "The formation energy is relative to hcp Y (ferromagnetic in r²SCAN, unlike the real metal; the moments lower that metal by about 40 meV per Y atom), fcc Pd (ferromagnetic in r²SCAN, unlike the real metal; the moments lower that metal by about 10 meV per Pd atom) and hcp Zn.", "Our list of phases has no other structure of this formula, so none was compared."], "values": {"formation_energy_eV_per_atom": -0.531, "energy_above_hull_meV_per_atom": 53, "cohesive_energy_eV_per_atom": 4.16, "band_gap_eV": 0.0, "states_at_fermi_level_per_eV_per_atom": 0.31, "unenhanced_sommerfeld_coefficient_mJ_per_K2_per_mol_of_atoms": 0.73, "density_g_per_cm3": 10.41, "volume_Å3_per_atom": 15.53, "magnetic_order": "none", "dimensions_of_bonding": 3, "is_polar": false, "nearest_neighbours_Å": {"Pd–Zn": 2.58, "Y–Pd": 2.74}, "neighbours": {"Y": "12 Pd at 2.74 to 2.93 Å [cuboctahedron]", "Pd1": "3 Zn (2 at 2.66 and 1 at 2.77 Å), 8 Pd at 2.73 to 2.96 Å and 1 Y at 2.90 Å", "Pd2": "3 Zn (1 at 2.58 and 2 at 2.84 Å), 8 Pd at 2.71 to 2.88 Å and 1 Y at 2.74 Å [cuboctahedron]", "Pd3": "3 Zn (1 at 2.63 and 2 at 2.66 Å), 7 Pd at 2.74 to 3.01 Å and 2 Y at 2.93 Å", "Pd4": "1 Zn at 2.66 Å, 9 Pd at 2.70 to 3.01 Å and 2 Y at 2.89 Å [cuboctahedron]", "Zn": "10 Pd at 2.58 to 2.84 Å and 2 Zn at 3.04 Å [cuboctahedron]"}, "shortest_distances_of_other_pairs_Å": {"Y–Zn": 3.79}, "lowest_mixture_of_other_formulas": [{"formula": "Pd2Zn", "space_group": "Pnma", "share_of_atoms": 0.545, "formation_energy_eV_per_atom": -0.48, "structure_is_from": "the Materials Project"}, {"formula": "YPd3", "space_group": "Pm-3m", "share_of_atoms": 0.273, "formation_energy_eV_per_atom": -0.883, "structure_is_from": "the Materials Project"}, {"formula": "YPd7", "space_group": "Fm-3m", "share_of_atoms": 0.182, "formation_energy_eV_per_atom": -0.448, "structure_is_by_analogy": true}], "energy_above_that_mixture_meV_per_atom": 53}, "structure": {"cell": {"a": 13.923, "b": 4.078, "c": 6.328, "beta": 108.05}, "sites": [["Y", "2a", 0, 0, 0], ["Pd", "4i", 0.1023, 0, 0.4753], ["Pd", "4i", 0.1838, 0, 0.9265], ["Pd", "4i", 0.3506, 0, 0.784], ["Pd", "4i", 0.4549, 0, 0.278], ["Zn", "4i", 0.276, 0, 0.3482]], "relaxed_in": "r²SCAN", "before_relaxation": {"source": "a calculated one from the Alexandria database", "space_group": "C2/m", "cell": {"a": 14.084, "b": 4.116, "c": 6.381, "beta": 107.91}, "sites": [["Y", "2a", 0, 0, 0], ["Pd", "4i", 0.1012, 0, 0.4741], ["Pd", "4i", 0.1838, 0, 0.9248], ["Pd", "4i", 0.3515, 0, 0.7866], ["Pd", "4i", 0.455, 0, 0.2779], ["Zn", "4i", 0.276, 0, 0.3482]]}}, "notes_on_the_results": {"notes": ["No lower state came from starting with parallel spins."]}, "run_times": {"relaxation_and_ground_state": ["The learned potential PET-MAD, first guess at the structure, which DFT may not use (11 atoms): 10 s on 4 vCPUs (Intel Xeon).", "r²SCAN single point, 2 runs (11 atoms): 12 s (200 k-points, light settings) and 24 s (72 k-points, spin-polarised) on 4 vCPUs.", "r²SCAN single point, 3 runs (11 atoms): from 10 s to 19 s (both of those: 200 k-points, spin-polarised, light settings) on 16 vCPUs, summing to 46 s.", "r²SCAN relaxation, 2 runs (11 atoms, 5 steps): 7 s (243 k-points) and 23 s (560 k-points) on 16 vCPUs (AMD EPYC).", "r²SCAN single point with band energies (11 atoms, 300 k-points, bands at 348 k-points): 39 s on 16 vCPUs (Intel Xeon).", "Together these used 34 vCPU-minutes."]}}